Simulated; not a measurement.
{"formula": "WFe3", "space_group": "Fm-3m", "property": "magnetic ground state among collinear orders", "method": {"name": "r²SCAN", "program": "dft", "known_error": "On metals of V to Ni other than oxides and halides in our tests, it told rightly whether a magnet has a net moment or is an antiferromagnet in 82 of 96, made strong magnets' net moments 14% too large on average, and gave moments to 13 of 22 that have no magnetic order. Its competing phases and elements may have used any of our builds. Put on one zero, their energies agreed within 0.13 meV per atom in nine of ten, but about one magnetic run in fifty ended in another state."}, "notes": ["The moments are spins alone, and a site's is that within a sphere whose radius is about 0.4 of its atom's shortest bond.", "A label such as Fe1 counts that element's sites, in the structure's order.", "The values with spin–orbit coupling rest on a further run, with no atom moved and the spins started along c. All the others leave it out.", "The polarisation is averaged over about 0.1 eV.", "Moments that are too large can reverse the polarisation's sign, as they do in iron.", "r²SCAN puts the magnetic metals Cr, Fe and Co too low in energy beside many of their compounds, so one that has been made can seem unstable, most of all where that element is among its competing phases.", "In our tests r²SCAN made most magnetic metals' net moments too large, a few by over half. A weak moment can be several times too large, and even a large one may not be real."], "caution": "Some of these results are doubtful; see the notes after them.", "structure": {"cell": {"a": 5.855}, "sites": [["W", "4a", 0, 0, 0], ["Fe", "4b", 0.5, 0.5, 0.5], ["Fe", "8c", 0.25, 0.25, 0.25]], "relaxed_in": "r²SCAN", "starting_structure": "a calculated one from the Open Quantum Materials Database"}, "values": {"magnetic_order": "ferromagnetic", "kind_of_order_is_decided_in_this_method": true, "net_moment_μB_per_formula_unit": 6.47, "magnetisation_T": 1.5, "site_moments_μB": {"W": -0.45, "Fe1": 2.85, "Fe2": 2.27}, "spin_polarisation_at_fermi_level_percent": 30, "with_spin_orbit": {"sizes_of_spin_moments_μB": {"W": 0.44, "Fe": {"from": 2.25, "to": 2.85}}, "net_spin_moment_μB_per_formula_unit": 6.43}, "without_it_on_the_same_k_points": {"sizes_of_spin_moments_μB": {"W": 0.45, "Fe": {"from": 2.27, "to": 2.85}}, "net_spin_moment_μB_per_formula_unit": 6.47}, "list_of_orders": [{"order": "parallel spins", "energy_meV_per_magnetic_atom": 0}, {"order": "spins opposed in 1/4 of the Fe1–Fe2 pairs at 2.54 Å and 1/3 of the Fe2–Fe2 pairs at 2.93 Å", "energy_meV_per_magnetic_atom": 99}, {"order": "spins opposed in 1/4 of the Fe1–Fe2 pairs at 2.54 Å and half of the Fe2–Fe2 pairs at 2.93 Å", "energy_meV_per_magnetic_atom": 119}, {"order": "spins opposed in all of the Fe1–Fe2 pairs at 2.54 Å and none of the Fe2–Fe2 pairs at 2.93 Å", "energy_meV_per_magnetic_atom": 523}]}, "ground_state": {"method": "r²SCAN", "program": "dft", "energy_above_hull_meV_per_atom": 118}, "notes_on_the_results": {"notes": ["By their coarse meshes of k-points, the list's energies can be several meV off.", "The opposed moments on W are too small to count in the order's name, and over 0.5 μB they would make it ferrimagnetic.", "This is the lowest state found from 15 collinear starts. The list's distances and energies, per Fe, are from rougher runs with fewer k-points, on the structure relaxed from parallel spins. With the two compared states relaxed and with the full k-points, the best other state of short period (spins opposed in 1/4 of the Fe1–Fe2 pairs at 2.54 Å and half of Fe2–Fe2 at 2.93 Å) lies 107 meV per Fe higher. An order that turns over less often, as with two layers up and two down, or unevenly, as with one spin in four, lies closer to parallel spins, at +99 meV per Fe in the rougher runs, but isn't counted as the best other state. The list leaves out further states, from +235 up."]}}